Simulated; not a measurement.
{"formula": "FrAlPo2", "space_group": "C2/c", "property": "orbital make-up of the electronic states", "method": {"name": "r²SCAN+rVV10, with Löwdin's projections of the states", "program": "our DFT code", "known_error": "In our tests on 61 crystals, our DFT code and VASP agreed within 0.05 eV on a centre and 1 point on a share nine times in ten, but another choice of orbitals often changes a share by 10 to 60% of itself, and typically moves a centre by 0.1 eV, or by 0.3 for an early metal's d and 0.7 for a metal's p."}, "notes": ["Our DFT code projects the states on free atoms' orbitals, made orthogonal by Löwdin's method, and our own script averages over energy, so counts and shares are approximate.", "A shell's centre is the mean energy of the middle 80% of its filled states, over all its element's atoms, and its marks are the means around their 10% and 90% points. Its count includes its share of the bonds, so a formally empty shell has one too.", "Energies are from the valence-band top, and states are counted down to −17 eV. A shell may have gaps between its marks, so its centre is a mean and needn't be a level. Weight in a distant band can pull a mark far out, and the centre too.", "The shares of the highest filled and the lowest empty state are means over any states that are degenerate with them. Those within 0.3 eV can differ, since a flatter band nearby can outweigh that state.", "These states are calculated without spin–orbit coupling, which would split Po 6p.", "The remaining notes are on the crystal's structure and ground state.", "Nearly all the compounds of Fr and Po from which the hull is built are copies of like elements' compounds, so a missing competing phase is likelier than usual.", "Without spin–orbit coupling, the gap in r²SCAN+rVV10 of a compound of Pb, Bi or Po can be far wider than the real one, as it is in PbTe and Bi₂Te₃.", "With spin–orbit coupling a gap in r²SCAN+rVV10 is usually too narrow, so it needn't be nearer the real one than the gap without."], "caution": "Some of these results are doubtful; see the notes after them.", "values": {"filled_shells": {"Al 3p": {"electrons_per_atom": 1.8, "centre_eV": -4.26, "lower_mark_eV": -12.3, "upper_mark_eV": -1.4}, "Po 6p": {"electrons_per_atom": 4.6, "centre_eV": -1.63, "lower_mark_eV": -4.2, "upper_mark_eV": -0.4}}, "shares_within_0.3_eV_of_the_valence_band_top_percent": {"Po 6p": 96, "Al 3p": 1, "the rest": 3}, "shares_within_0.3_eV_of_the_conduction_band_bottom_percent": {"Po 6p": 25, "Al 3p": 7, "the rest": 67}, "shares_of_the_highest_filled_state_percent": {"Po 6p": 98, "Al 3p": 1, "the rest": 2}, "shares_of_the_lowest_empty_state_percent": {"Po 6p": 11, "the rest": 89}}, "structure": {"cell": {"a": 8.218, "b": 13.671, "c": 6.777, "beta": 114.78}, "sites": [["Fr", "4e", 0, 0.132, 0.25], ["Al", "4e", 0, 0.5015, 0.25], ["Po", "8f", 0.1915, 0.3839, 0.1004]], "relaxed_in": "r²SCAN+rVV10", "starting_structure": "a guess, made by putting other elements into another crystal's structure, with its cell estimated from like compounds, by learned potentials and a fit to DFT's volumes"}, "ground_state": {"method": "r²SCAN+rVV10", "program": "our DFT code", "energy_above_hull_meV_per_atom": 0, "magnetic_order": "none"}, "notes_on_the_results": {"notes": ["The rest of the states lies in shells that aren't named, such as most elements' outer s, or in no orbital, as between the atoms. At the conduction-band bottom it is so large that the named shells are a poor description. Most metals' empty p shells aren't projected on, so their neighbours' counts and shares take in part of that weight."]}, "run_times": {"this_property": ["Our DFT code, r²SCAN+rVV10 single point with density of states (8 atoms, 4×4×4 k-mesh, 9×9×9 k-mesh for the density of states): 67 s on 16 vCPUs (AMD EPYC)."]}}